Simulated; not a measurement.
{"formula": "AgTe", "space_group": "Pnma", "property": "spin–orbit splittings at the band edges", "method": {"name": "r²SCAN with spin–orbit coupling", "program": "dft", "known_error": "In our tests on 11 semiconductors with no atom heavier than tellurium, r²SCAN's split-off energies were typically 5% under the measured ones (in Carrier and Wei, arXiv:cond-mat/0403409), while its gaps are usually too narrow, and its spin splittings have had only one test against measurement (Sakano et al., arXiv:1205.3005)."}, "notes": ["The bands, and so the gap, were made self-consistent with spin–orbit coupling, with no atom moved.", "The crystal has an inversion, which with time reversal keeps every level twofold, so no band's spins are split.", "Coordinates of k are in the reciprocal axes of the conventional cell.", "The remaining notes are on the crystal's structure and ground state.", "r²SCAN+rVV10 puts Cu's and Ag's filled d levels too high, so such a compound's gap is typically 0.6 to 1.1 eV too narrow, and can close."], "caution": "The crystal's structure or ground state is in some doubt; see the notes after the results.", "structure": {"cell": {"a": 19.889, "b": 8.941, "c": 4.656}, "sites": [["Ag", "4c", 0.0578, 0.25, 0.2099], ["Ag", "4c", 0.3457, 0.25, 0.2155], ["Ag", "8d", 0.0688, 0.4959, 0.6086], ["Te", "4c", 0.2402, 0.25, 0.8109], ["Te", "4c", 0.4746, 0.25, 0.7993], ["Te", "8d", 0.1586, 0.0226, 0.0692]], "relaxed_in": "r²SCAN+rVV10", "starting_structure": "a calculated one from the Materials Project"}, "values": {"r²SCAN_gap_without_the_coupling_eV": 0.55, "r²SCAN_gap_with_the_coupling_eV": 0.49, "valence_top_at": "near k = (0, 0, 0.08)", "conduction_bottom_at": "Γ", "valence_spin_splitting_meV": 0, "valence_spin_splitting_coefficient_α_eV_Å": 0, "conduction_spin_splitting_meV": 0, "conduction_spin_splitting_coefficient_α_eV_Å": 0}, "measured": ["Measured: band gap 0.73 eV (orthorhombic)."], "ground_state": {"method": "r²SCAN+rVV10", "program": "dft", "energy_above_hull_meV_per_atom": 8, "magnetic_order": "none"}, "notes_on_the_results": {"notes": ["Without the coupling, neither edge is a threefold level that lies clear of the other bands, so no split-off energy is given.", "The remaining notes are on the crystal's structure and ground state.", "Learned potentials relaxed some other structures of this formula and put them higher, and DFT didn't calculate them, so one may still be lower."]}, "run_times": {"this_property": ["r²SCAN single point (32 atoms, 12 k-points): 22 s on 4 vCPUs (AMD EPYC).", "r²SCAN single point (32 atoms, 48 k-points): 23 s on 16 vCPUs (AMD EPYC).", "r²SCAN single point with band energies, 2 runs (32 atoms, 30 k-points): 30 s (bands at 19 k-points) and 61 s (bands at 52 k-points) on 16 vCPUs.", "r²SCAN+SOC single point with band energies (32 atoms, 20 k-points, with a search for the band edges over many further k-points): 87 s on 16 vCPUs (AMD EPYC).", "Together these used 55 vCPU-minutes."]}}